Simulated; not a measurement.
{"material": "amorphous Hf₈₇Lu₁₃ oxynitride with 31% N", "family": "amorphous high-κ oxides", "design": {"base": "Hf", "second": "Lu", "second_percent": 13, "third": null, "third_percent": 0, "fourth": null, "fourth_percent": 0, "nitrogen": 31}, "nominal_atomic_percent": {"Hf": 32.52, "Lu": 4.86, "N": 19.41, "O": 43.21}, "method": "One cell of this glass, which learned potentials quenched from the melt and DFT then relaxed. One cell's values scatter about the glass's. Springs kept the hot anions from pairing. So fast a quench leaves more disorder than a real glass has, and the composition may really crystallise or unmix. VASP then calculated the cells in r²SCAN+rVV10 at one k-point, without spin. A cell counts as relaxed if no force is over 0.15 eV/Å. A learned potential proposes how the ions follow a strain or a field, and directions in which it slides are pinned. That can leave one cell's modulus a fifth too high. The moduli are Voigt's averages, an upper bound. Neighbours are counted within 1.32 times the cation's usual distance to its three nearest anions, and their means are over the cations. The mean bond length averages each kind of bond's median. The formation energy is from the elements' crystals and molecules, whose runs had their own cutoff and k-meshes, with no correction. The electrons' responses are plain r²SCAN's. The spectrum is of independent electrons on a finer mesh, with the empty bands raised by HSE06's shift. Tauc's line is fitted where α is 30,000 to 200,000 per cm, and no gap is given where it ends well below the cells' lowest transitions. The index is at 633 nm, from ε∞ in a finite field, with that spectrum's dispersion.", "check_against_measurements": {"summary": "Against measurements on dense films and bulk glasses of oxides and oxynitrides, this method's mean error, and its root-mean-square error in a change, were: density 1% low and 5% (45 cases); Young's modulus 18% low and 21% (29 cases); index 1% high and 3% (34 cases); dielectric constant κ 3% low and 37% (76 cases); Tauc gap 13% low and 23% (31 cases, and 1 with no value). Over amorphous materials of all sorts, they were 1% high and 2% for 50 bond lengths, and 1% high and 13% for 53 coordination numbers. No formation energy or thermal conductivity was compared.", "properties": {"density": {"bar": "met", "least_change_taken_as_resolved": "12%"}, "Young's modulus": {"bar": "missed, with an error in a change of 21% (23% among films), against a bar of 11% and 64% for predicting no change", "least_change_taken_as_resolved": "26%"}, "refractive index": {"bar": "missed, with an error in a change of 4.1% among films, against a bar of 3.5% and 19% for predicting no change", "least_change_taken_as_resolved": "7%"}, "dielectric constant κ": {"bar": "missed, with an error in a change of 37% (45% among films), against a bar of 15% and 90% for predicting no change", "least_change_taken_as_resolved": "57%"}, "Tauc gap": {"bar": "missed, with an error in a change of 23%, against a bar of 9% and 39% for predicting no change", "least_change_taken_as_resolved": "26%"}, "mean bond length": {"bar": "missed, with an error in a change of 2.7% among films, against a bar of 2% and 22% for predicting no change", "least_change_taken_as_resolved": "4%"}, "mean coordination number": {"bar": "missed, with an error in a change of 13% (15% among films), against a bar of 10% and 69% for predicting no change", "least_change_taken_as_resolved": "17%"}}}, "atoms_in_the_cell": {"Hf": 34, "Lu": 4, "N": 20, "O": 44}, "density_g_per_cm3": 9.792, "youngs_modulus_gpa": 161.939, "mean_coordination": 6.0, "mean_bond_length_angstrom": 2.149, "formation_energy_ev_per_atom": -3.08, "static_dielectric_constant": 20.323, "refractive_index": 2.304, "tauc_gap_ev": 3.662, "bulk_modulus_gpa": 146.097, "shear_modulus_gpa": 61.561, "electronic_dielectric_constant": 5.051, "hse06_gap_between_levels_at_gamma_ev": 3.92, "failures": [], "structure_from_the_learned_potential": {"cubic_cell_side_angstrom": 10.974, "positions_angstrom": {"Hf": [[10.46, 2.047, 5.022], [9.883, 8.512, 4.211], [1.111, 6.302, 2.489], [7.403, 9.7, 7.104], [6.768, 1.999, 7.08], [7.482, 7.772, 9.559], [7.081, 9.496, 2.035], [5.555, 4.729, 8.451], [10.285, 1.009, 2.203], [2.077, 8.367, 5.265], [9.558, 0.676, 8.367], [8.721, 4.407, 6.402], [6.015, 4.344, 3.869], [3.48, 5.548, 5.874], [7.543, 1.067, 10.677], [1.296, 0.398, 10.704], [7.645, 1.179, 3.864], [2.765, 2.106, 4.689], [2.211, 0.463, 7.43], [0.51, 2.984, 7.747], [9.188, 4.795, 3.247], [0.29, 5.784, 5.599], [2.125, 5.143, 8.727], [4.88, 7.669, 7.895], [4.109, 2.21, 9.655], [1.018, 3.658, 0.565], [4.475, 7.561, 2.624], [6.894, 4.645, 0.454], [1.98, 7.767, 10.685], [6.725, 7.199, 5.248], [4.219, 1.346, 1.648], [4.709, 9.91, 10.321], [3.847, 4.474, 1.02], [9.927, 9.174, 0.398]], "Lu": [[10.184, 5.97, 10.234], [2.189, 9.92, 2.565], [4.829, 10.455, 4.791], [10.95, 8.592, 7.982]], "N": [[10.251, 4.092, 4.933], [6.066, 9.274, 8.908], [7.347, 4.491, 2.365], [1.248, 1.86, 6.121], [3.59, 8.891, 3.981], [5.105, 3.943, 10.374], [2.004, 6.369, 4.484], [7.747, 5.428, 4.844], [2.844, 2.401, 0.45], [10.308, 6.579, 3.613], [3.842, 5.656, 8.071], [1.624, 4.728, 6.77], [0.651, 1.116, 8.75], [3.397, 0.722, 3.365], [7.463, 0.869, 8.559], [9.518, 2.376, 6.972], [9.415, 9.995, 7.39], [5.486, 0.835, 10.968], [2.55, 7.653, 1.7], [0.319, 10.443, 1.38]], "O": [[9.96, 5.514, 7.354], [0.256, 4.122, 9.654], [3.986, 3.726, 4.956], [9.075, 8.942, 2.363], [3.312, 7.566, 6.597], [5.61, 8.831, 6.185], [10.571, 4.834, 1.441], [7.271, 3.912, 7.688], [6.859, 0.333, 5.76], [6.117, 0.063, 3.105], [0.898, 9.422, 10.003], [2.088, 4.495, 2.211], [6.415, 8.121, 3.335], [0.074, 7.371, 0.719], [9.424, 0.051, 10.343], [7.787, 9.105, 0.184], [5.95, 6.483, 9.378], [9.11, 2.559, 3.229], [8.17, 8.68, 5.237], [1.667, 9.661, 6.927], [5.628, 6.056, 6.603], [3.026, 10.623, 0.666], [5.072, 2.657, 7.878], [7.821, 2.966, 10.847], [0.03, 1.956, 0.579], [1.0, 6.839, 9.08], [7.565, 7.645, 7.525], [8.12, 6.012, 10.664], [4.864, 3.18, 2.335], [2.324, 5.418, 10.837], [0.727, 9.372, 4.028], [5.125, 5.909, 1.411], [8.187, 0.515, 1.766], [5.255, 8.96, 1.145], [3.715, 0.852, 6.056], [3.39, 0.283, 9.123], [0.033, 7.775, 5.996], [3.588, 8.291, 9.573], [4.983, 6.141, 4.173], [0.782, 1.766, 3.433], [2.509, 3.053, 8.713], [9.427, 0.32, 4.263], [9.551, 7.985, 9.599], [6.846, 2.751, 4.946]]}}, "structure_relaxed_by_dft": {"cubic_cell_side_angstrom": 10.955, "positions_angstrom": {"Hf": [[10.414, 2.026, 5.004], [9.863, 8.508, 4.217], [1.12, 6.289, 2.482], [7.38, 9.712, 7.082], [6.791, 1.998, 7.057], [7.486, 7.763, 9.534], [7.072, 9.513, 2.012], [5.553, 4.702, 8.446], [10.254, 0.967, 2.19], [2.08, 8.359, 5.265], [9.54, 0.649, 8.366], [8.662, 4.415, 6.35], [5.987, 4.386, 3.875], [3.472, 5.544, 5.868], [7.527, 1.076, 10.639], [1.322, 0.399, 10.669], [7.599, 1.256, 3.8], [2.739, 2.131, 4.673], [2.213, 0.503, 7.413], [0.457, 3.002, 7.73], [9.171, 4.783, 3.198], [0.283, 5.769, 5.581], [2.15, 5.083, 8.728], [4.886, 7.642, 7.894], [4.107, 2.197, 9.652], [1.022, 3.617, 0.59], [4.489, 7.569, 2.622], [6.863, 4.665, 0.463], [1.991, 7.723, 10.658], [6.696, 7.217, 5.256], [4.272, 1.298, 1.698], [4.69, 9.891, 10.296], [3.831, 4.426, 1.063], [9.93, 9.139, 0.389]], "Lu": [[10.169, 5.924, 10.238], [2.178, 9.906, 2.565], [4.827, 10.464, 4.777], [0.023, 8.576, 7.973]], "N": [[10.203, 4.083, 4.908], [6.062, 9.256, 8.899], [7.324, 4.4, 2.356], [1.225, 1.878, 6.104], [3.585, 8.881, 3.976], [5.065, 3.946, 10.371], [2.009, 6.358, 4.479], [7.718, 5.456, 4.781], [2.854, 2.404, 0.469], [10.296, 6.581, 3.602], [3.846, 5.65, 8.056], [1.622, 4.708, 6.755], [0.642, 1.121, 8.734], [3.361, 0.716, 3.383], [7.439, 0.793, 8.508], [9.455, 2.356, 6.948], [9.402, 9.948, 7.385], [5.487, 0.83, 10.925], [2.561, 7.642, 1.7], [0.335, 10.404, 1.357]], "O": [[9.939, 5.468, 7.342], [0.273, 4.067, 9.64], [4.004, 3.748, 4.929], [9.066, 8.974, 2.362], [3.319, 7.561, 6.584], [5.585, 8.836, 6.195], [10.546, 4.816, 1.439], [7.272, 3.909, 7.684], [6.844, 0.353, 5.706], [6.048, 0.146, 3.026], [0.905, 9.389, 9.984], [2.072, 4.461, 2.247], [6.404, 8.184, 3.354], [0.094, 7.348, 0.727], [9.408, 0.043, 10.338], [7.788, 9.091, 0.179], [5.979, 6.441, 9.381], [9.119, 2.565, 3.189], [8.156, 8.681, 5.239], [1.687, 9.67, 6.909], [5.633, 6.021, 6.601], [3.052, 10.614, 0.685], [5.102, 2.637, 7.896], [7.782, 2.987, 10.756], [0.042, 1.918, 0.585], [1.012, 6.793, 9.061], [7.497, 7.621, 7.493], [8.115, 6.051, 10.734], [4.864, 3.138, 2.362], [2.307, 5.397, 10.853], [0.705, 9.378, 4.037], [5.133, 5.851, 1.486], [8.142, 0.552, 1.742], [5.26, 8.935, 1.132], [3.71, 0.9, 6.044], [3.352, 0.262, 9.133], [0.034, 7.753, 5.983], [3.596, 8.256, 9.558], [4.985, 6.189, 4.193], [0.769, 1.737, 3.424], [2.514, 3.004, 8.67], [9.348, 0.339, 4.226], [9.546, 7.947, 9.569], [6.865, 2.807, 4.951]]}}, "run_times": ["melt and quench on the learned potential PET-MAD-S 1.6 (with VASP's single points, to correct its pressure), 6 runs (96 to 102 atoms): 4,231 to 6,561 s each on 4 vCPUs (Intel Xeon).", "r²SCAN+rVV10 relaxation in VASP, 6 runs (96 to 102 atoms): 1,178 to 6,562 s each on 16 vCPUs (AMD EPYC, Intel Xeon).", "r²SCAN response to a field in VASP, 3 runs (99 to 102 atoms): 1,319 to 6,287 s each on 16 vCPUs (AMD EPYC, Intel Xeon).", "r²SCAN+rVV10 force constants in VASP, 3 runs (99 to 102 atoms): 762 to 1,410 s each on 16 vCPUs (AMD EPYC, Intel Xeon).", "r²SCAN+rVV10 elastic constants in VASP, 5 runs (96 to 102 atoms): 1,062 to 2,000 s each on 16 vCPUs (AMD EPYC, Intel Xeon).", "HSE06 levels in VASP, 3 runs (99 to 102 atoms): 432 to 490 s each on 16 vCPUs (AMD EPYC).", "r²SCAN optical spectrum in VASP, 3 runs (99 to 102 atoms): 618 to 1,113 s each on 16 vCPUs (AMD EPYC, Intel Xeon)."]}